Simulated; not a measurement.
{"formula": "NbFeSi2", "space_group": "Pbam", "property": "relaxed structure and formation energy", "method": {"name": "r²SCAN", "program": "dft", "known_error": "On magnetic metals in our tests, it missed measured formation enthalpies by 0.08 eV per atom and volumes by 2% on average. Its competing phases and elements may have used any of our builds. Put on one zero, their energies agreed within 0.13 meV per atom in nine of ten, but about one magnetic run in fifty ended in another state."}, "notes": ["A learned potential took the relaxation's first steps, and DFT finished it. No distortion of lower symmetry was looked for, except any that an order of spins or orbitals brings, so the crystal may be unstable against one.", "The hull is built from a list of measured and predicted phases of these elements, in the same method. Most of those were relaxed by a learned potential and then loosely by DFT, which in a few left the potential's cell as it was.", "In our tests the cohesive energies of 22 transition metals missed by 0.4 eV per atom on average, and a compound carries its elements' errors in proportion.", "The states at the Fermi level are averaged over about 0.1 eV.", "A label such as Nb1 counts that element's sites, in the structure's order.", "The formation energy is relative to bcc Nb, ferromagnetic bcc Fe and diamond Si.", "Our list of phases has no other structure of this formula, so none was compared.", "r²SCAN puts the magnetic metals Cr, Fe and Co too low in energy beside many of their compounds, so one that has been made can seem unstable, most of all where that element is among its competing phases. In our tests, the formation energies of CoSb, Co₂P, Zr₂Co, HfCo₂, FeGe, FeSi and Cr₃Si lay about 0.1 to 0.2 eV per atom above measured ones, but those of Pt's alloys with Cr or Fe (CrPt₃, FePt, FePt₃ and Fe₃Pt) lay about as far below.", "r²SCAN can give a metal moments that are too large, or that the real one lacks, and can choose the wrong order."], "values": {"formation_energy_eV_per_atom": -0.478, "energy_above_hull_meV_per_atom": 31, "cohesive_energy_eV_per_atom": 5.59, "band_gap_eV": 0.0, "states_at_fermi_level_per_eV_per_atom": 0.5, "unenhanced_sommerfeld_coefficient_mJ_per_K2_per_mol_of_atoms": 1.18, "density_g_per_cm3": 6.49, "volume_Å3_per_atom": 13.12, "magnetic_order": "antiferromagnetic", "kind_of_order_is_decided_in_this_method": true, "net_moment_μB_per_formula_unit": 0.0, "dimensions_of_bonding": 3, "is_polar": false, "nearest_neighbours_Å": {"Fe–Si": 2.28, "Si–Si": 2.33, "Nb–Si": 2.6}, "neighbours": {"Nb1": "7 Si at 2.60 to 2.80 Å, 6 Fe (2 at 2.89, 2 at 2.91 and 2 at 2.99 Å) and 4 Nb (2 at 3.20 and 2 at 3.21 Å)", "Nb2": "8 Si at 2.62 to 2.76 Å, 4 Fe at 2.87 to 2.95 Å and 3 Nb (1 at 3.12, 1 at 3.20 and 1 at 3.21 Å)", "Fe1": "6 Si (2 at 2.36, 2 at 2.37 and 2 at 2.39 Å), 2 Fe at 2.57 Å and 4 Nb (2 at 2.88 and 2 at 2.91 Å) [distorted icosahedron]", "Fe2": "6 Si at 2.28 to 2.40 Å, 1 Fe at 2.57 Å and 5 Nb at 2.87 to 2.99 Å [distorted icosahedron]", "Si1": "2 Fe at 2.29 Å, 2 Si at 2.38 and 2.75 Å and 6 Nb at 2.60 to 2.70 Å", "Si2": "4 Fe (2 at 2.36 and 2 at 2.37 Å), 5 Nb at 2.61 to 2.80 Å and 1 Si at 2.75 Å", "Si3": "2 Fe at 2.28 Å, 2 Si at 2.45 and 2.73 Å and 4 Nb at 2.76 Å", "Si4": "4 Fe at 2.39 Å, 2 Nb at 2.72 Å and 4 Si (1 at 2.73, 2 at 2.76 and 1 at 2.82 Å)", "Si5": "2 Si at 2.33 and 2.76 Å, 3 Fe (1 at 2.36, 1 at 2.37 and 1 at 2.40 Å) and 3 Nb (1 at 2.60, 1 at 2.72 and 1 at 2.75 Å)"}, "lowest_mixture_of_other_formulas": [{"formula": "Nb4Fe4Si7", "space_group": "I4/mmm", "share_of_atoms": 0.833, "formation_energy_eV_per_atom": -0.528, "structure_is_from": "the Materials Project"}, {"formula": "FeSi2", "space_group": "Cmce", "share_of_atoms": 0.083, "formation_energy_eV_per_atom": -0.284, "structure_is_from": "the Materials Project"}, {"formula": "NbSi2", "space_group": "P6_422", "share_of_atoms": 0.083, "formation_energy_eV_per_atom": -0.535, "structure_is_from": "the Materials Project"}], "energy_above_that_mixture_meV_per_atom": 31}, "structure": {"cell": {"a": 8.652, "b": 9.656, "c": 7.536}, "sites": [["Nb", "4g", 0.1674, 0.18, 0], ["Nb", "8i", 0.1718, 0.4514, 0.2451], ["Fe", "4e", 0, 0, 0.2438], ["Fe", "8i", 0.0892, 0.7458, 0.2492], ["Si", "4g", 0.0397, 0.618, 0], ["Si", "4g", 0.1233, 0.8929, 0], ["Si", "4h", 0.0429, 0.6211, 0.5], ["Si", "4h", 0.1147, 0.8961, 0.5], ["Si", "8i", 0.1618, 0.1807, 0.3456]], "relaxed_in": "r²SCAN", "before_relaxation": {"source": "a calculated one from the Materials Project", "space_group": "Pbam", "cell": {"a": 8.696, "b": 9.684, "c": 7.568}, "sites": [["Nb", "4g", 0.1687, 0.1821, 0], ["Nb", "8i", 0.1717, 0.4515, 0.2436], ["Fe", "4e", 0, 0, 0.2449], ["Fe", "8i", 0.0902, 0.7458, 0.2495], ["Si", "4g", 0.0394, 0.6183, 0], ["Si", "4g", 0.1212, 0.8959, 0], ["Si", "4h", 0.0406, 0.6217, 0.5], ["Si", "4h", 0.1142, 0.8979, 0.5], ["Si", "8i", 0.1615, 0.1803, 0.3451]]}}, "notes_on_the_results": {"notes": ["The relaxed crystal is itself among the listed phases, one from the Materials Project, and the Materials Project or the COD lists a sample in its space group.", "Against the structure on which the magnetic orders were first compared, the lowest one's relaxation shifts atoms by up to 0.04 Å."]}, "run_times": {"relaxation_and_ground_state": ["The learned potential PET-OMat, first guess at the structure, which DFT may not use (48 atoms): 15 s on 4 vCPUs (AMD EPYC).", "r²SCAN single point, 21 runs: from 21 s (48 atoms, 72 k-points, light settings) to 3.1 min (96 atoms, 36 k-points, spin-polarised, light settings) on 16 vCPUs (AMD EPYC), summing to 31 min.", "r²SCAN relaxation, 3 runs: from 44 s (48 atoms, 72 k-points, 6 steps) to 8.2 min (96 atoms, 36 k-points, spin-polarised, 7 steps) on 16 vCPUs (AMD EPYC), summing to 11 min.", "r²SCAN relaxation (96 atoms, 36 k-points, spin-polarised, 7 steps): 16 s on one H100 GPU.", "r²SCAN single point, 7 runs (spin-polarised, light settings): from 2.6 min to 16 min (both of those: 48 atoms, 72 k-points) on 16 vCPUs, summing to 63 min.", "r²SCAN single point, 50 runs (spin-polarised, light settings): from 4.4 min to 50 min (both of those: 48 atoms, 72 k-points) on 32 vCPUs, summing to 11 h.", "r²SCAN single point, with its SCF unconverged, 38 runs (48 atoms, 72 k-points, spin-polarised, light settings): 12 to 33 min each on 16 vCPUs, summing to 11 h.", "r²SCAN relaxation, 7 runs (48 atoms, spin-polarised): from 1.7 min (54 k-points, 7 steps) to 7.2 min (72 k-points, 6 steps) on 16 vCPUs (AMD EPYC), summing to 24 min.", "r²SCAN single point, 5 runs (48 atoms, spin-polarised): from 33 s (3×3×3 k-mesh) to 3.0 min (160 k-points) on 16 vCPUs (AMD EPYC), summing to 8.8 min.", "r²SCAN single point with band energies (48 atoms, 160 k-points, bands at 90 k-points, spin-polarised): 5.3 min on 16 vCPUs (AMD EPYC).", "Together these used 560 vCPU-hours and 16 s of an H100."]}}